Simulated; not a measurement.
{"title": "HF breaking the last Ge–Si back bond of (*Si)GeH(OH)₂, with H₂O as the proton's relay, on Si(111), with one H on each top Si atom", "sort": "cleavage of the last back bond", "process": "chemical etching, by neutral molecules or atoms in a vacuum, with no ions, light or solvent", "equation": "(*Si)GeH(OH)₂ + HF(g) + H₂O(g) → *SiH + GeHF(OH)₂(g) + H₂O(g)", "notation": "A star marks an atom that is bound to the rest of the solid, a dot a dangling bond, and (g) one molecule or atom in the gas.", "surface": "Si(111), with one H on each top Si atom. In place of one H, a further Ge atom with H, OH and OH was bound to the surface.", "molecules": ["HF, hydrogen fluoride", "H₂O, water"], "series": [{"series": "A molecule breaks one of a surface atom's bonds (the etchant: HF; the surface: Si(111), with one H on each top Si atom; the site: 1; the bond: to *Si (a back bond); the atom's end groups: H(OH)₂; the atom's bonds to the solid: 1; the added atom: Ge)", "what_changes": "the proton's relay", "here": "H₂O"}, {"series": "A molecule breaks one of a surface atom's bonds (the etchant: HF; the proton's relay: H₂O; the surface: Si(111), with one H on each top Si atom; the site: 1; the bond: to *Si (a back bond); the atom's bonds to the solid: 1; the added atom: Ge)", "what_changes": "the atom's end groups", "here": "H(OH)₂"}], "method": {"slab": "The slab was cut from the bulk crystal, with 3 bilayers and an H-capped back. The lowest bilayer and its H are held. For this record DFT relaxed all but the 27 held atoms of the slab's 77 (GeSi₅₄H₂₀O₂), in a periodic cell of 11.53 by 11.53 Å at 120° (1.15 nm²) that is 27.5 Å high. The cell's sides and the held atoms' places were set beforehand, with our DFT code, another plane-wave PAW code.", "dft": "Plane-wave PAW DFT in VASP 6.6.1, with a cutoff of 500 eV, a 2×2 mesh of k-points shifted from Γ by 0.5 and 0.5 of a step, Gaussian smearing of 0.01 eV and a dipole correction. Each gas is one molecule in a box, at the same cutoff. The PAW datasets are VASP's F_GW_new, Ge_d, H_GW, O_GW_new and Si, whose projectors are applied in real space on slabs. Structures were converged on r²SCAN+rVV10's own forces, to 0.03 eV/Å unless a doubt says otherwise, by our optimiser, in which a learned potential only chooses the next point. Each energy is then a single point from a fresh start, with its total moment held at a whole number. Where a closed shell on a slab had orbitals that polarise easily, or a narrow gap, a start with opposed moments was tried too, and a triplet if that won, if the gap was narrow or, in r²SCAN+rVV10, if one atom had filled and empty levels close together. A molecule with a small gap was tried at other total moments. Other methods began from r²SCAN+rVV10's moments, and on a slab kept an open shell's total. The lowest state is given, and that search can miss a lower one. The values in HSE06-D3(BJ), rev-vdW-DF2 and RPBE are such single points on r²SCAN+rVV10's structures, and not those methods' own minima or saddles. RPBE has no dispersion term, so can put a state that dispersion binds, as it does a large adsorbed molecule, far too high. Short launches in RPBE start each run, seed its spins, and print the charges of r²SCAN+rVV10's orbitals, which they then hold still. Their energies and forces, of which VASP can warn, aren't used. HSE06's exact exchange is on VASP's coarser grid (PRECFOCK = Fast), which by an estimate puts about 1% of such cases off by 0.02 to 0.05 eV, or over 10% of a small value.", "search": "Paths were searched with the potential PET-MAD (PET-MAD-S 1.6, learned from r²SCAN without spin), with D3(BJ) added. From 1 choice of reacting atoms it relaxed 171 poses with the bonds half made, tried to climb from 22 of them to saddles, and drove the bonds from 16 other starts, and found 36 paths, repeats included. 9 of the lowest paths were then tried in DFT. The record gives one that runs downhill from the gas if there is one, and otherwise the lowest, preferring those without side reactions. Each saddle has a negative curvature in DFT, and was followed down on both sides. A lower path, or another reaction altogether, may exist. Any barrier between the gas and the path's start wasn't searched for in DFT. Beside those counts, a second search from 30 new starts, with another learned potential, offered DFT two further paths. The path that is given came from it. The lowest product was also sought by a second search, from new starts. Adsorbed forms were then sought again, by 236 relaxations on PET-MAD, this time also keeping those in which a proton passes to a base. DFT relaxed none of the new forms.", "clusters": "A value “on a cluster” is the slab's in HSE06-D3(BJ), plus the named method's less HSE06-D3(BJ)'s on H15FGeO3Si4, which is cut from each structure around the reacting atoms, with H on its 9 cut bonds. A gas is its own cluster. Those runs are PySCF's, all-electron and scalar-relativistic (X2C), with density fitting and no counterpoise correction. The functionals are in x2c-TZVPPall with added diffuse functions, and the VV10 and rVV10 terms are evaluated on densities that were converged without them. CCSD(T) is on restricted Hartree–Fock orbitals in x2c-TZVPPall, with a frozen core, and without the empty natural orbitals that MP2 and HSE06 hardly fill. MP2 adds those orbitals and the step to x2c-QZVPPall with diffuse functions, without extrapolating. Whatever the cluster leaves out, such as most of a molecule's binding by dispersion, stays the hybrid's. As a test of the cut, the change from r²SCAN+rVV10 to HSE06-D3(BJ) in the barrier differs by 0.04 eV between cluster and slab, or 2% of that value. In six steps of deposition, ωB97M-V's values on a cluster lay a mean 0.07 eV (6%) from its values on the whole slab in our DFT code, mostly binding more, and 0.19 eV (25%) for one adsorption.", "zero_point_terms": "They are harmonic, from the vibrations of 15 atoms at and around the reacting bonds, with all the others held. DFT's are from central differences of 0.03 Å, which soften the turning of an X–H, so that a free H₂'s or HF's reads up to about 200i cm⁻¹. "}, "known_errors": ["Where 17 saddles from the same search were set against experiments, mostly for small molecules on silicon and metals, r²SCAN+rVV10's energy from the gas was off by 0.38 eV on average (70% of their mean size), and too low in 16. Against seven measured activation energies of eliminations from silanes, halodisilanes and germanes in the gas, r²SCAN+rVV10 with zero-point terms was off by 0.18 eV on average (8%), and missed our mark on the changes between like reactions (0.28 eV off, or about 100% of their mean size). On those molecules ωB97M-V (7%) and CCSD(T) (5%) met our marks. The highest step of one atom's removal didn't predict the measured activation energies of eight whole etches of Si and SiO₂, and missed our mark. Three of those, all by halogens or their atoms, had a stage for which no path to a stable product was found, and the other five were off by 0.8 eV on average (about 80%). These checks, and any counts of repeated searches, are from calculations in our DFT code, another code. The quickest 26 of 28 steps that were searched afresh in both codes had the same sort of outcome, though in one a search found only a part of the path. Their r²SCAN+rVV10 barriers and other energies differed by a mean 0.018 eV (under 2%), and by at most 0.05 eV but for two reaction energies (0.13 and 0.28 eV), whose searches probably found different products. The other 2 weren't compared.", "In a random 44 steps with a whole barrier, a harder search from another seed moved that by a mean 0.04 eV (3%), and lowered no highest saddle by over 0.05 eV, but in two it found only a barrier 0.3 or 0.5 eV (5 or 48%) higher. Of eight with a partial or stray path, it lowered one by 1.05 eV (75% of those barriers' mean). Of 11 with no barrier, it gave a saddle in one. ", "Energies are electronic ones, extrapolated to no smearing, with no zero-point, thermal or entropy terms and no spin–orbit coupling. They hold for this slab and coverage, and the slab's size wasn't varied for this case.", "A lower adsorbed form may still lie nearby. "], "reacting_bonds": {"mechanism_searched": "The reacting Ge atom gains F, and the Si atom from which it parts gains H. The proton goes by way of H₂O, which takes it and gives up one of its own.", "site_and_mechanism": "by a relay", "bonds_to_form": ["Ge72–F78", "O80–H79", "Si46–H81"], "bonds_to_break": ["F78–H79", "O80–H81", "Ge72–Si46"]}, "outcome": "Two saddles were found on the path.", "values": [{"quantity": "barrier", "definition": "The energy of saddle 2 less that of the adsorbed complex. It's the path's largest rise from a minimum to a later saddle. The path itself starts 0.07 eV above the latter, and no barrier between those two was calculated. Each method takes its own largest such value, among the sound states that it calculated, so in CCSD(T) on a cluster, RPBE and ωB97M-V on a cluster it's from the adsorbed complex to saddle 1.", "eV": {"r²SCAN+rVV10": 2.03, "CCSD(T) on a cluster": 2.16, "HSE06-D3(BJ)": 2.05, "rev-vdW-DF2": 2.01, "RPBE": 2.0, "ωB97M-V on a cluster": 2.04}, "agreement": "The slab's 3 methods with dispersion span 0.04 eV, or 2% of r²SCAN+rVV10's value.", "zero_point_term_to_add_eV": {"r²SCAN+rVV10": -0.05}}, {"quantity": "saddle's energy from the gas", "definition": "The energy of saddle 2 less that of the reactants apart. It's negative where the saddle lies below the gas's level. Each method takes its own largest such value, among the sound states that it calculated, so in CCSD(T) on a cluster, RPBE and ωB97M-V on a cluster it's from the reactants apart to saddle 1.", "eV": {"r²SCAN+rVV10": 0.83, "CCSD(T) on a cluster": 1.21, "HSE06-D3(BJ)": 0.96, "rev-vdW-DF2": 0.9, "RPBE": 1.39, "ωB97M-V on a cluster": 1.02}, "agreement": "The slab's 3 methods with dispersion agree on the sign, and span 0.13 eV, or 16% of r²SCAN+rVV10's value. RPBE, without dispersion, has the same sign as r²SCAN+rVV10.", "zero_point_term_to_add_eV": {"r²SCAN+rVV10": 0.16}}, {"quantity": "reverse barrier", "definition": "The energy of saddle 2 less that of the path's end. It's the largest such rise on the way back from the path's end. Each method takes its own largest such value, among the sound states that it calculated, so in CCSD(T) on a cluster, RPBE and ωB97M-V on a cluster it's from the path's end to saddle 1.", "eV": {"r²SCAN+rVV10": 1.79, "CCSD(T) on a cluster": 2.06, "HSE06-D3(BJ)": 1.71, "rev-vdW-DF2": 1.71, "RPBE": 1.9, "ωB97M-V on a cluster": 1.93}, "agreement": "The slab's 3 methods with dispersion span 0.08 eV, or 4% of r²SCAN+rVV10's value.", "zero_point_term_to_add_eV": {"r²SCAN+rVV10": 0.05}}, {"quantity": "largest rise", "definition": "Each method's own largest rise from one state to a later one, between the reactants and the products, among the states that it calculated. In r²SCAN+rVV10 it's from the adsorbed complex to saddle 2.", "eV": {"r²SCAN+rVV10": 2.03, "CCSD(T) on a cluster": 2.16, "HSE06-D3(BJ)": 2.05, "rev-vdW-DF2": 2.01, "RPBE": 2.0, "ωB97M-V on a cluster": 2.04}, "agreement": "The slab's 3 methods with dispersion span 0.04 eV, or 2% of r²SCAN+rVV10's value.", "zero_point_term_to_add_eV": {"r²SCAN+rVV10": -0.05}}, {"quantity": "adsorption energy", "definition": "The energy of the adsorbed complex less that of the reactants apart. It's negative where the gas binds, before it reacts. Only places near the reacting sites were searched.", "eV": {"r²SCAN+rVV10": -1.21, "CCSD(T) on a cluster": -0.95, "HSE06-D3(BJ)": -1.09, "rev-vdW-DF2": -1.11, "RPBE": -0.61, "ωB97M-V on a cluster": -1.01}, "agreement": "The slab's 3 methods with dispersion agree on the sign, and span 0.12 eV, or 10% of r²SCAN+rVV10's value. RPBE, without dispersion, has the same sign as r²SCAN+rVV10.", "zero_point_term_to_add_eV": {"r²SCAN+rVV10": 0.21}}, {"quantity": "reaction energy", "definition": "The energy of the products apart less that of the reactants apart. It's negative where the step releases energy. The surface after was relaxed from this path's end, and may not be in its lowest form.", "eV": {"r²SCAN+rVV10": -0.24, "CCSD(T) on a cluster": -0.17, "HSE06-D3(BJ)": -0.02, "rev-vdW-DF2": -0.15, "RPBE": -0.53, "ωB97M-V on a cluster": -0.2}, "agreement": "The slab's 3 methods with dispersion agree on the sign, and span 0.22 eV, or 92% of r²SCAN+rVV10's value. RPBE, without dispersion, has the same sign as r²SCAN+rVV10.", "zero_point_term_to_add_eV": {"r²SCAN+rVV10": -0.01}}, {"quantity": "reaction energy before anything leaves", "definition": "The energy of the path's end less that of the reactants apart.", "eV": {"r²SCAN+rVV10": -0.96, "CCSD(T) on a cluster": -0.84, "HSE06-D3(BJ)": -0.75, "rev-vdW-DF2": -0.81, "RPBE": -0.51, "ωB97M-V on a cluster": -0.91}, "agreement": "The slab's 3 methods with dispersion agree on the sign, and span 0.21 eV, or 22% of r²SCAN+rVV10's value. RPBE, without dispersion, has the same sign as r²SCAN+rVV10.", "zero_point_term_to_add_eV": {"r²SCAN+rVV10": 0.11}}, {"quantity": "desorption energy of what leaves", "definition": "The energy of the products apart less that of the path's end. It includes the surface's relaxation afterwards, and no barrier to it was searched for.", "eV": {"r²SCAN+rVV10": 0.72, "CCSD(T) on a cluster": 0.67, "HSE06-D3(BJ)": 0.73, "rev-vdW-DF2": 0.67, "RPBE": -0.01, "ωB97M-V on a cluster": 0.71}, "agreement": "The slab's 3 methods with dispersion agree on the sign, and span 0.06 eV, or 8% of r²SCAN+rVV10's value.", "zero_point_term_to_add_eV": {"r²SCAN+rVV10": -0.11}}], "rate_constants": {"about": "log₁₀ of rates in s⁻¹ over one saddle at one site, by harmonic transition-state theory. Each takes its method's energies, and r²SCAN+rVV10's quantum vibrations of the atoms that the zero-point terms cover, with those under 50 cm⁻¹ raised to that. The spread is that of the methods with dispersion. It isn't the whole error, since tunnelling, other paths, anharmonic motion and the other atoms' entropy are left out. None is given where a barrier is too low for the theory, or from a molecule that the method binds by under 3kT. They haven't been checked against measurements, and aren't rates of growth or etching.", "tables": [{"of": "From the adsorbed complex over saddle 2. The molecule can desorb instead, so this doesn't rank gases by how readily they react. In CCSD(T) on a cluster and RPBE another of the path's rises is larger, so there the step can be slower than this.", "rates": [{"celsius": 25, "log10_per_second": {"r²SCAN+rVV10": -21.0, "CCSD(T) on a cluster": -22.6, "HSE06-D3(BJ)": -21.3, "rev-vdW-DF2": -20.6, "RPBE": -19.7, "ωB97M-V on a cluster": -20.8}, "spread_in_decades": 2.0}, {"celsius": 250, "log10_per_second": {"r²SCAN+rVV10": -6.5, "CCSD(T) on a cluster": -7.3, "HSE06-D3(BJ)": -6.6, "rev-vdW-DF2": -6.2, "RPBE": -5.7, "ωB97M-V on a cluster": -6.3}, "spread_in_decades": 1.1}, {"celsius": 600, "log10_per_second": {"r²SCAN+rVV10": 1.3, "CCSD(T) on a cluster": 0.7, "HSE06-D3(BJ)": 1.2, "rev-vdW-DF2": 1.4, "RPBE": 1.7, "ωB97M-V on a cluster": 1.3}, "spread_in_decades": 0.7}]}, {"of": "Backwards from the path's end over saddle 2. The molecule can desorb instead, so this doesn't rank gases by how readily they react. In CCSD(T) on a cluster another of the path's rises is larger, so there the step can be slower than this.", "rates": [{"celsius": 25, "log10_per_second": {"r²SCAN+rVV10": -19.4, "CCSD(T) on a cluster": -23.2, "HSE06-D3(BJ)": -18.0, "rev-vdW-DF2": -18.0, "RPBE": null, "ωB97M-V on a cluster": -21.6}, "spread_in_decades": 5.2}, {"celsius": 250, "log10_per_second": {"r²SCAN+rVV10": -6.2, "CCSD(T) on a cluster": -8.4, "HSE06-D3(BJ)": -5.4, "rev-vdW-DF2": -5.4, "RPBE": null, "ωB97M-V on a cluster": -7.4}, "spread_in_decades": 3.0}, {"celsius": 600, "log10_per_second": {"r²SCAN+rVV10": 0.7, "CCSD(T) on a cluster": -0.6, "HSE06-D3(BJ)": 1.2, "rev-vdW-DF2": 1.2, "RPBE": null, "ωB97M-V on a cluster": 0.0}, "spread_in_decades": 1.8}]}]}, "notes": ["A separate search over sites and conformers found no product of this equation alone that lies more than 0.05 eV below this path's."], "states": {"about": "All of these are r²SCAN+rVV10's, unless a key names another method. An atom's number is its place in the cell, and a bonded neighbour is any atom within about 1.3 times the sum of the covalent radii, which at a saddle can be a mere contact. Energies count from the surface before the step, with any arriving gas far away. An imaginary wavenumber is from DFT's curvature along a direction that the optimiser's model gave, so its size is roughly a lower limit. Stiff vibrations are the harmonic ones above 1300 cm⁻¹, of the atoms around the reacting bonds alone. A slab's gap and edges are those of the whole thin slab at its k-points, surface states and underside included, so they aren't the material's own. Those points omit Γ, so they can overstate even the slab's gap, and serve only to compare states. Where a molecule has no bound empty level, its LUMO is a state of its box. The dipole is the whole cell's, and is positive where its positive end is on top. Bader's charges are left out where their basins were doubtful, and on a slab with covalent bonds between like atoms, where their signs can mislead. Hirshfeld's are on another scale, and are usually several times smaller. ", "in_order": [{"state": "the surface before the step", "is": "a minimum", "lengths_Å": {"Ge72–Si46": 2.38}, "stiff_vibrations_per_cm": [2105, 3748, 3796], "bonded_neighbours_Å": {"Si46": "Si45 2.34, Si37 2.35, Si43 2.35, Ge72 2.38", "Ge72": "H73 1.53, O76 1.79, O74 1.79, Si46 2.38"}, "hirshfeld_charges_e": {"Si46": 0.01, "Ge72": 0.38}, "gap_eV": {"r²SCAN+rVV10": 1.43, "HSE06-D3(BJ)": 1.85}, "band_edges_from_the_vacuum_eV": {"r²SCAN+rVV10": {"highest_filled": -5.11, "lowest_empty": -3.68}, "HSE06-D3(BJ)": {"highest_filled": -5.38, "lowest_empty": -3.52}}, "dipole_e_Å": -0.03}, {"state": "the first arriving gas", "is": "a molecule of HF", "lengths_Å": {"F78–H79": 0.92}, "stiff_vibrations_per_cm": [4055], "bonded_neighbours_Å": {"F78": "H79 0.92", "H79": "F78 0.92"}, "hirshfeld_charges_e": {"F78": -0.22, "H79": 0.22}, "homo_lumo_gap_eV": {"r²SCAN+rVV10": 9.72, "HSE06-D3(BJ)": 10.73}}, {"state": "the second arriving gas", "is": "a molecule of H₂O", "lengths_Å": {"O80–H81": 0.96}, "stiff_vibrations_per_cm": [1629, 3778, 3882], "bonded_neighbours_Å": {"O80": "H81 0.96, H82 0.96", "H81": "O80 0.96"}, "hirshfeld_charges_e": {"O80": -0.31, "H81": 0.15}, "homo_lumo_gap_eV": {"r²SCAN+rVV10": 7.19, "HSE06-D3(BJ)": 7.95}}, {"state": "the adsorbed complex", "is": "a minimum off the path, the lowest that was found with the gas whole, which may lie at another site", "energy_eV": -1.21, "lengths_Å": {"O80–H79": 1.47, "F78–H79": 0.99, "O80–H81": 0.96, "H82–O74": 1.67, "F78–H77": 1.84}, "stiff_vibrations_per_cm": [1650, 2115, 2711, 3228, 3576, 3703, 3824], "bonded_neighbours_Å": {"O74": "H75 0.97, Ge72 1.82", "H77": "O76 0.98", "F78": "H79 0.99", "H79": "F78 0.99", "O80": "H81 0.96, H82 0.99", "H81": "O80 0.96", "H82": "O80 0.99"}, "hirshfeld_charges_e": {"O74": -0.28, "H77": 0.1, "F78": -0.21, "H79": 0.12, "O80": -0.22, "H81": 0.18, "H82": 0.11}, "gap_eV": {"r²SCAN+rVV10": 1.43, "HSE06-D3(BJ)": 1.85}, "dipole_e_Å": -0.04}, {"state": "the path's start", "is": "a minimum", "energy_eV": -1.13, "lengths_Å": {"Ge72–F78": 3.73, "O80–H79": 1.48, "Si46–H81": 4.36, "F78–H79": 0.99, "O80–H81": 0.99, "Ge72–Si46": 2.4}}, {"state": "saddle 1", "is": "a saddle", "energy_eV": 0.79, "lengths_Å": {"Ge72–F78": 1.87, "O80–H79": 1.08, "Si46–H81": 3.95, "F78–H79": 1.29, "O80–H81": 1.0, "Ge72–Si46": 2.98}, "angles_deg": {"H79–F78–Ge72": 130, "Si46–Ge72–F78": 85, "F78–H79–O80": 175, "H81–O80–H79": 108, "O80–H81–Si46": 92, "Ge72–Si46–H81": 69}, "stiff_vibrations_per_cm": [1633, 1662, 1924, 2122, 3100, 3188, 3732, 3799], "bonded_neighbours_Å": {"Si46": "Si37 2.37, Si45 2.37, Si43 2.37, Ge72 2.98", "Ge72": "H73 1.52, O76 1.76, O74 1.77, F78 1.87, Si46 2.98", "F78": "Ge72 1.87", "H79": "O80 1.08", "O80": "H81 1.00, H82 1.00, H79 1.08", "H81": "O80 1.00"}, "hirshfeld_charges_e": {"Si46": -0.09, "Ge72": 0.48, "F78": -0.17, "H79": 0.14, "O80": -0.1, "H81": 0.15}, "gap_eV": {"r²SCAN+rVV10": 1.41, "HSE06-D3(BJ)": 1.83}, "dipole_e_Å": -0.07}, {"state": "intermediate 1", "is": "a minimum", "energy_eV": 0.7, "lengths_Å": {"Ge72–F78": 1.82, "O80–H79": 1.04, "Si46–H81": 3.66, "F78–H79": 1.42, "O80–H81": 1.01, "Ge72–Si46": 3.62}}, {"state": "saddle 2", "is": "a saddle", "energy_eV": 0.83, "lengths_Å": {"Ge72–F78": 1.82, "O80–H79": 1.04, "Si46–H81": 2.81, "F78–H79": 1.41, "O80–H81": 0.99, "Ge72–Si46": 3.77}, "angles_deg": {"H79–F78–Ge72": 126, "Si46–Ge72–F78": 85, "F78–H79–O80": 167, "H81–O80–H79": 105, "O80–H81–Si46": 127, "Ge72–Si46–H81": 67}, "imaginary_wavenumber_per_cm": 332, "stiff_vibrations_per_cm": [1576, 1687, 2231, 2566, 3057, 3303, 3506, 3793], "bonded_neighbours_Å": {"Si46": "Si45 2.36, Si37 2.36, Si43 2.38", "Ge72": "H73 1.51, O76 1.74, O74 1.75, F78 1.82", "F78": "Ge72 1.82", "H79": "O80 1.04", "O80": "H81 0.99, H82 1.00, H79 1.04", "H81": "O80 0.99"}, "hirshfeld_charges_e": {"Si46": -0.14, "Ge72": 0.57, "F78": -0.18, "H79": 0.14, "O80": -0.08, "H81": 0.15}, "gap_eV": {"r²SCAN+rVV10": 1.41, "HSE06-D3(BJ)": 1.83}, "dipole_e_Å": 0.4}, {"state": "the path's end", "is": "a minimum", "energy_eV": -0.96, "lengths_Å": {"Ge72–F78": 1.76, "O80–H79": 0.97, "Si46–H81": 1.49, "F78–H79": 1.99, "O80–H81": 2.89, "Ge72–Si46": 4.26}, "stiff_vibrations_per_cm": [1619, 2160, 2220, 3431, 3677, 3802, 3836], "bonded_neighbours_Å": {"Si46": "H81 1.49, Si37 2.34, Si43 2.35, Si45 2.35", "Ge72": "H73 1.51, O76 1.75, O74 1.75, F78 1.76", "F78": "Ge72 1.76", "H79": "O80 0.97", "O80": "H82 0.96, H79 0.97", "H81": "Si46 1.49"}, "hirshfeld_charges_e": {"Si46": 0.06, "Ge72": 0.56, "F78": -0.24, "H79": 0.14, "O80": -0.24, "H81": -0.07}, "gap_eV": {"r²SCAN+rVV10": 1.43, "HSE06-D3(BJ)": 1.85}, "dipole_e_Å": 0.1}, {"state": "the surface after the step", "is": "a minimum", "lengths_Å": {"Si46–H81": 1.5}, "stiff_vibrations_per_cm": [2145], "bonded_neighbours_Å": {"Si46": "H81 1.50, Si37 2.35, Si45 2.35, Si43 2.35", "H81": "Si46 1.50"}, "hirshfeld_charges_e": {"Si46": 0.06, "H81": -0.07}, "gap_eV": {"r²SCAN+rVV10": 1.43, "HSE06-D3(BJ)": 1.85}, "band_edges_from_the_vacuum_eV": {"r²SCAN+rVV10": {"highest_filled": -5.05, "lowest_empty": -3.62}, "HSE06-D3(BJ)": {"highest_filled": -5.27, "lowest_empty": -3.42}}, "dipole_e_Å": 0.0}, {"state": "the first leaving gas", "is": "a molecule of GeH₃O₂F", "lengths_Å": {"Ge72–F78": 1.74}, "stiff_vibrations_per_cm": [2221, 3802, 3809], "bonded_neighbours_Å": {"Ge72": "H73 1.51, F78 1.74, O76 1.75, O74 1.76", "F78": "Ge72 1.74"}, "hirshfeld_charges_e": {"Ge72": 0.59, "F78": -0.26}, "homo_lumo_gap_eV": {"r²SCAN+rVV10": 7.24, "HSE06-D3(BJ)": 8.17}}, {"state": "the second leaving gas", "is": "a molecule of H₂O", "lengths_Å": {"O80–H79": 0.96}, "stiff_vibrations_per_cm": [1637, 3785, 3888], "bonded_neighbours_Å": {"H79": "O80 0.96", "O80": "H79 0.96, H82 0.96"}, "hirshfeld_charges_e": {"H79": 0.15, "O80": -0.31}, "homo_lumo_gap_eV": {"r²SCAN+rVV10": 7.2, "HSE06-D3(BJ)": 7.96}}]}, "structures": {"about": "Positions in Å of the reacting groups and the atoms that hold them, with the vacuum along +z. The minima and saddles are r²SCAN+rVV10's. The slab is periodic in its plane, so two bonded atoms may be printed a cell apart.", "the path's start": "Si37 5.78 5.55 13.79; Si43 1.91 5.55 13.77; Si45 3.84 2.22 13.76; Si46 3.84 4.44 14.52; Ge72 3.65 4.20 16.90; H73 3.06 2.86 17.36; O74 5.36 4.24 17.57; H75 5.47 3.59 18.27; O76 2.70 5.40 17.75; H77 3.05 6.31 17.69; F78 4.00 7.81 17.78; H79 4.85 7.42 18.08; O80 6.07 6.66 18.46; H81 5.89 5.74 18.14; H82 6.86 6.96 18.00", "saddle 1": "Si37 5.68 5.50 13.81; Si43 1.99 5.51 13.80; Si45 3.85 2.30 13.80; Si46 3.83 4.44 14.83; Ge72 3.69 3.56 17.67; H73 4.62 2.49 17.12; O74 3.72 3.03 19.37; H75 3.02 3.45 19.88; O76 1.96 3.85 17.53; H77 1.74 4.30 16.71; F78 4.54 5.19 18.04; H79 5.69 5.62 17.68; O80 6.63 6.08 17.37; H81 7.12 5.42 16.80; H82 6.38 6.83 16.77", "saddle 2": "Si37 5.69 5.50 13.77; Si43 2.00 5.50 13.80; Si45 3.85 2.30 13.79; Si46 3.86 4.43 14.82; Ge72 3.28 3.25 18.35; H73 4.18 2.26 17.66; O74 2.76 2.64 19.90; H75 1.97 3.10 20.20; O76 1.90 4.02 17.64; H77 2.15 4.37 16.77; F78 4.37 4.63 18.81; H79 5.19 5.38 17.94; O80 5.93 5.75 17.31; H81 5.97 5.11 16.55; H82 5.69 6.62 16.87", "the path's end": "Si37 5.77 5.55 13.76; Si43 1.92 5.55 13.79; Si45 3.85 2.22 13.79; Si46 3.85 4.44 14.53; Ge72 3.08 2.50 18.24; H73 4.23 2.04 17.38; O74 2.54 1.16 19.23; H75 1.63 1.28 19.51; O76 1.68 3.24 17.50; H77 1.75 4.21 17.57; F78 3.72 3.76 19.29; H79 2.95 5.50 18.73; O80 2.36 5.85 18.04; H81 3.90 4.47 16.02; H82 1.81 6.51 18.47"}, "run_times": ["relaxations with the learned potential PET-MAD and D3(BJ) (77 atoms): 90 s on 8 vCPUs (AMD EPYC).", "search for the step's paths with the learned potential PET-MAD and D3(BJ) (82 atoms): 2,977 s on 16 vCPUs (AMD EPYC).", "starts for a second search with the learned potential PET-MAD and D3(BJ) (82 atoms): 285 s on 8 vCPUs (AMD EPYC).", "searches for saddles and their ends with a learned potential, and not DFT (82 atoms): 112 s on one shared H100.", "single points on a second search's paths with the learned potential PET-MAD and D3(BJ) (82 atoms): 176 s on 4 vCPUs (AMD EPYC).", "search for the lowest product with the learned potential PET-MAD and D3(BJ), 2 runs (79 to 82 atoms): 141 to 182 s each on 16 vCPUs (AMD EPYC).", "first guesses at the step's saddles with the learned potential PET-MAD and D3(BJ) (79 atoms): 276 s on 16 vCPUs (AMD EPYC).", "relaxations with a learned potential, and not DFT (72 atoms): 15 s on one shared H100.", "checks of the proposed structures with the learned potential PET-MAD and D3(BJ) (79 atoms): 36 s on 8 vCPUs (AMD EPYC).", "search for adsorbed complexes with the learned potential PET-MAD and D3(BJ), 2 runs (82 atoms): 452 to 685 s each on 16 vCPUs (AMD EPYC, Intel Xeon).", "single points of a molecule or a capped cluster in HSE06-D3(BJ), ωB97M-V, r²SCAN+rVV10, in a triple-zeta basis, in PySCF, 10 runs (2 to 24 atoms): 10 to 350 s each on 8 vCPUs (AMD EPYC, Intel Xeon).", "CCSD(T) of a molecule or a capped cluster in a triple-zeta basis, with MP2 in a quadruple-zeta one, in PySCF, 5 runs (19 to 24 atoms): 573 to 2,814 s each on 16 vCPUs (AMD EPYC, Intel Xeon).", "CCSD(T) of a molecule or a capped cluster in a triple-zeta basis, with MP2 in a quadruple-zeta one, in PySCF, 5 runs (2 to 14 atoms): 6 to 72 s each on 8 vCPUs (AMD EPYC, Intel Xeon)."]}